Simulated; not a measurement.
{"formula": "YFe2O4", "space_group": "R-3m", "property": "surface energy and work function", "of": {"face": "(0 1 -1 5)", "termination": "Fe, with O at 0.77 Å, O at 1.04 Å and Y at 2.43 Å beneath it as cut"}, "method": {"name": "r²SCAN on a slab", "program": "dft", "known_error": "In our r²SCAN tests on four faces of Fe and Ni, work functions were 0.25 to 1.0 eV too low, and Fe's mean surface energy matched measurement; other magnets' are untested."}, "notes": ["The slab was started in the crystal's magnetic order, and no other was tried at the face.", "The surface stress is rough: in our test on one face of a metal, it went from 0.8 to 1.9 N/m with the mesh and the thickness.", "The moments are sizes, for each element's outermost atoms, however deep those lie. Each is within a sphere whose radius is about 0.4 of its atom's shortest bond, so a change in that bond at the face changes the value by that alone.", "The cut isn't flat, but goes round some atoms.", "The cut breaks 17.8 Fe–O (2.02 to 2.10 Å) and 5.9 Y–O (2.26 Å) bonds per nm², for the two new faces together.", "The slab's atoms weren't shaken in DFT, so any distortion that orders the orbitals at the face may have been missed. In our tests with a U on six faces whose ions have a choice of orbitals, shaking lowered two surface energies, by 12 and 23%.", "The slab is bare and stoichiometric. A learned potential (PET-OMat) chose its cut and starting positions, from which r²SCAN relaxed it, with its middle held. A reconstruction may have been missed, and no other thickness was tried.", "The remaining notes are on the crystal's structure and ground state.", "Without a U, r²SCAN can turn an insulating oxide or halide with moments into a metal.", "r²SCAN can give a metal moments that are too large, or that the real one lacks, and can choose the wrong order.", "r²SCAN puts the magnetic metals Cr, Fe and Co too low in energy beside many of their compounds, so this crystal's energy above the hull may be too high."], "caution": "Some of these results are doubtful; see the notes after them.", "structure": {"cell": {"a": 3.483, "c": 24.701}, "sites": [["Y", "3a", 0, 0, 0], ["Fe", "6c", 0, 0, 0.2119], ["O", "6c", 0, 0, 0.1272], ["O", "6c", 0, 0, 0.2909]], "relaxed_in": "r²SCAN", "starting_structure": "a calculated one from the Materials Project", "slab": {"atoms": 56, "thickness_A": 10.3, "surface_cell": {"a": 7.0, "b": 9.82, "gamma": 100.8}}}, "values": {"surface_energy_J_per_m2": 1.09, "work_function_eV": 3.82, "tensile_surface_stress_averaged_over_directions_N_per_m": 1.8, "outer_atoms_move_out_from_slab_middle_A": {"Fe": -0.74}, "moment_within_spheres_of_topmost_atoms_μB": {"Fe": 3.19}, "their_moment_within_spheres_in_the_crystal_μB": {"Fe": 3.55}}, "ground_state": {"method": "r²SCAN", "program": "dft", "energy_above_hull_meV_per_atom": 65, "magnetic_order": "antiferromagnetic", "kind_of_order_is_decided_in_this_method": false}, "notes_on_the_results": {"notes": ["Relaxed in a learned potential, the crystal itself gains a little by distorting, which may have lowered this surface energy by up to 0.08 J/m².", "In r²SCAN+U (U = 2.5 eV on Fe) the crystal is a metal. Here it's relaxed and cut without the U, which our slabs keep only for closed shells, or for magnets with a clear gap. The slab's d or f electrons may still have settled in other orbitals than the crystal's, which isn't checked directly.", "The remaining notes are on the crystal's structure and ground state.", "The magnetic order is undecided, since the states that were compared may fill their orbitals differently.", "In its magnetic order, a distortion strains the crystal by up to 0.9% and shifts atoms by up to 0.07 Å, which is averaged out in the structure that is given."]}, "run_times": {"this_property": ["The learned potential PET-OMat, first guess at the structure, which DFT may not use (14 atoms): 12 s on 4 vCPUs (AMD EPYC).", "The learned potential PET-OMat, screening and relaxations of candidate slabs, 5 runs: from 43 s (at most 96 atoms, 1 face) to 4.5 min (at most 96 atoms, 12 faces) on 16 vCPUs, summing to 8.9 min.", "r²SCAN relaxation in a fixed cell, 3 runs (spin-polarised, cell with vacuum): from 1.7 min (42 atoms, 33 k-points, 6 steps) to 6.8 min (70 atoms, 24 k-points, 7 steps) on 16 vCPUs (AMD EPYC), summing to 13 min.", "r²SCAN single point, 6 runs (spin-polarised): from 49 s (14 atoms, 1,360 k-points) to 4.4 min (70 atoms, 40 k-points, cell with vacuum) on 16 vCPUs (AMD EPYC), summing to 14 min.", "Together these used 9.7 vCPU-hours.", "These runs were for 3 cuts of its faces together."]}}